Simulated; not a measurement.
{"film": "amorphous InGaZnO₄", "defect": "an oxygen vacancy", "series": "Oxygen vacancies in amorphous InGaZnO₄, from site to site", "method": "Plane-wave PAW DFT in our DFT code, at the one k-point (¼, ¼, ¼) and at the film's own fixed lattice. r²SCAN found the structures, with the middle of a smooth cutoff at 330 eV in the searches and then at 540 eV. HSE06, DD-PBE0 and HISS are single points at those structures, at 510 eV. DD-PBE0 has 1/ε∞ = 0.276 of exact exchange, by the film's calculated ε∞, and HISS is a double range-separated hybrid. An even number of electrons was relaxed without spin, and then tested for a lower magnetic state in r²SCAN, but in the hybrids only at saddles with a narrow gap. \"HSE06, relaxed\" is no single point, but has each structure converged again in HSE06. At each charge DFT relaxed starting structures about the site, and for a full shell that stayed there a learned potential proposed more. The lowest form at the site was taken, which needn't be the lowest in the cell. Where hops were searched, it then settled, step by step, into any lower minimum that it reaches with its electrons kept, either over less than 0.2 eV or, if that minimum is no hop away, by a way no higher than its lowest hop. Values are for the settled form unless they say otherwise. A vacancy lies at that O site of the perfect film which is left over when all O are matched to those by the least movement, so it can move while trapped electrons stay on some of the same metals. An ionised one often settles at another site, and its main level then includes that move. Annealing, which wasn't done, would let an ionised one find lower sites and the glass close up further about it, and so raise its levels. A formation energy has the Fermi level at the conduction edge, counts O from ½O₂ and H from ½H₂ at rest, and has Kumagai and Oba's correction for a charge's images. A level (q/q′) is the Fermi level at which those charges tie. Levels are counted from the same method's conduction edge in the perfect cell, with its atoms at rest, so a negative one is in the gap and a positive one in the band. That edge is at Γ, from a 2×2×2 mesh. Electrons that spread over more than a quarter of the atoms are the band's, and give no value. Atoms' shares and charges, lengths and harmonic wavenumbers are r²SCAN's. A free energy adds the ideal gas and three modes for each atom that comes or goes, and no other change in the film's vibrations or edges. To see whether the glass itself had relaxed, each full shell's form was undone, with any missing O put back in the best of up to 25 holes. A form one hop away wasn't, and may include such a gain. It's the end of one of the lowest few hops, and others may end lower. In, Ga and Zn count as bonded to O within 2.65, 2.35 and 2.5 Å, and to H within 2.45, 2.2 and 2.25. A bond to O is broken or made if it passes that by 0.15 Å on both sides. Coordinates are in Å from the O, the vacant site, the H or the middle of two H.", "film's_making": "The film is modelled by 8 cubic, periodic and stoichiometric cells of 168 atoms, with no surface and no hydrogen of their own. A learned potential cooled each from a melt, at 10 K/ps from 1,900 to 700 K, at no pressure. r²SCAN relaxed the cells to zero pressure, though a cube keeps a shear stress of about 1 GPa, and aged them: it put a vacancy (neutral, and +2) or a proton at each O, or a hydride beside each metal atom, relaxed, undid that and relaxed again, and kept any form that was over 0.04 eV lower with no O–O or metal–metal bond. A wider search can still find lower ones. A sputtered or ALD film isn't made so, and its structure may differ.", "known_errors": "At 34 sites r²SCAN's search was repeated with twice the effort and another seed. Of their 60 forms, 49 kept their energy within 0.05 eV. Seven came out lower, by up to 0.4 eV (about 30% of r²SCAN's gap), and four higher, by up to 0.75. Forms in five compositions were relaxed again in cells eight times as large, in r²SCAN at the lower cutoff and with no new search. Some bare vacancies then gave their electrons to the band, and fell by 0.4 to 1.5 eV (30% of r²SCAN's gap or more), so the small cell can hold forms that a film wouldn't. They were all three neutral ones whose filled level lay within 0.3 eV of the conduction edge, three of 13 from there to 0.7, and seven of nine at +1 within 0.6, but none of 13 deeper forms. With electrons kept at the defect, 39 levels moved by 0.05 eV (root mean square; 4% of that gap), and 81 formation energies by 0.06, but 20 others, in which more than five atoms move over 0.5 Å, by 0.18 (15%). At the same structures, 16 r²SCAN levels differed in VASP by 0.04 eV, and 40 formation energies by 0.07 (root mean squares; 3 and 5% of the gap). From each method's conduction edge, 29 levels lay on average 0.57 eV higher in r²SCAN than in the RPA with G₀W₀'s edge, and 0.40 higher in HSE06 (19 and 14% of G₀W₀'s gap). DD-PBE0's and HISS's differed from the RPA's by 2 and 5% of it (root mean squares), though their gaps are 17% wider. Where the ionised vacancy barely stays at its site, how far it settles depends on the search. ", "lab_check": "We found no measured thermodynamic level or formation energy of this defect in an amorphous film, so those and their trends with composition are unchecked. In crystalline ZnO, each method makes the vacancy deep, with no stable +1 charge, as is observed. Its filled level's depth there was 32% (1.0 eV) less than its absorption peak's energy in HSE06, which misses our bar of 0.8 eV, and 9 to 11% less in DD-PBE0 and HISS. With no bar set, 53 neutral vacancies' filled levels in amorphous InGaZnO₄ were compared with the mean optical depths of states in two sorts of transistor, which were put down to vacancies only by comparison with DFT. On average HSE06's were 17 and 31% too shallow, DD-PBE0's 36 and 13% too deep, and HISS's within 15%. HSE06's gap of amorphous InGaZnO₄ is 21% under measured ones, and DD-PBE0's and HISS's are 8 to 9% over.", "cell": {"atoms": "In24 Ga24 Zn24 O96", "side_Å": 12.92, "film's_density_g/cm³": 5.84}, "site": "cell 8, site 155 (In3Zn), an O that was chosen at random, apart from its cell's others", "that_O_in_the_perfect_film": {"its_metals_(and_how_many_O_each_has)": "In at 2.06 Å (4 O), Zn at 2.16 Å (5 O), In at 2.21 Å (6 O), In at 2.24 Å (6 O)", "Bader_charge_e": -1.27, "electron's_potential_energy_over_the_mean_at_O_eV": 0.2, "atoms_within_3.5_Å_xyz": "O 0.00 0.00 0.00; In 1.61 -1.28 -0.14; Zn -0.53 0.45 2.05; In -0.59 0.91 -1.93; In -1.97 -1.06 -0.01; O -1.33 -1.11 -2.18; O 1.26 -0.44 2.46; O -2.46 1.04 -0.93; O -0.69 -2.73 -0.28; O -1.20 2.24 1.58; Zn 0.49 2.84 0.87; O -0.12 2.82 -1.06; O -2.36 -0.51 2.00; O 3.17 -0.17 -1.07; O 2.25 2.05 1.50; O 1.09 0.55 -3.21"}, "cell's_gap_eV": {"r²SCAN": 1.45, "HSE06": 2.57, "DD-PBE0": 3.51, "HISS": 3.45, "HSE06, relaxed": 2.63}, "calculated_static_permittivity_in_the_correction": 13.1, "charges": [{"charge": "+2", "starting_structures": "26, of which 1 went to another place or bonding", "film's_change": {"furthest_move": "O by 0.75 Å", "move_over_0.5_Å": "2 O and 1 Zn", "bonds_broken": "1 Zn–O", "bonds_made": "1 In–O and 1 Zn–O"}, "atoms_within_3.5_Å_xyz": "In 1.66 -1.44 0.02; O -0.36 -2.32 -0.08; In -2.09 -1.08 0.02; O 1.09 -0.43 2.15; Zn -0.70 0.52 2.29; In -0.78 1.00 -2.17; O -2.39 0.93 -0.83; O -1.31 -1.10 -2.12; O -0.01 2.63 -1.06; O -1.22 2.23 1.62; Zn 0.46 2.89 0.89; O 2.91 -0.13 -0.97; O -2.37 -0.54 2.01; O 2.21 2.05 1.45; Ga -0.17 -2.59 -2.23; O 1.04 0.54 -3.24", "formation_energy_eV": {"r²SCAN": 3.88, "HSE06": 4.16, "DD-PBE0": 5.03, "HISS": 5.28, "HSE06, relaxed": 4.21}, "of_which_the_images'_correction_in_r²SCAN_eV": 0.49, "a_lower_form_one_hop_away": {"hop": "the vacancy moves", "barrier_in_r²SCAN_eV": 0.81, "formation_energy_eV": {"r²SCAN": 3.39, "HSE06": 3.59, "DD-PBE0": 4.44, "HISS": 4.58, "HSE06, relaxed": 3.63}}}, {"charge": "+1", "starting_structures": "4, of which 1 gave electrons to the conduction band", "trapped_electrons": {"of_the_highest_filled_level": "In with 5 O has 22% (and gains 0.35 e), In with 5 O has 6% (and gains 0.12 e)", "closest_of_those_metals": "In–In at 3.75 Å, against 3.59 in the perfect film"}, "film's_change": {"furthest_move": "Zn by 0.26 Å"}, "trapped_electrons'_Kohn–Sham_level_eV": {"r²SCAN": -0.47, "HSE06": -0.91, "DD-PBE0": -1.72, "HISS": -1.33, "HSE06, relaxed": -1.11}, "formation_energy_eV": {"r²SCAN": 3.79, "HSE06": 3.82, "DD-PBE0": 4.3, "HISS": 4.62, "HSE06, relaxed": 3.84}, "of_which_the_images'_correction_in_r²SCAN_eV": 0.14}, {"charge": "0", "starting_structures": "39", "trapped_electrons": {"of_the_highest_filled_level": "In with 4 O has 18% (and gains 0.63 e), In with 3 O has 17% (and gains 0.53 e)", "closest_of_those_metals": "In–In at 2.81 Å, against 3.59 in the perfect film"}, "film's_change": {"furthest_move": "In by 0.75 Å", "move_over_0.5_Å": "1 In, 1 O and 1 Ga", "bonds_broken": "1 In–O and 1 Ga–O", "bonds_made": "1 Ga–O"}, "atoms_within_3.5_Å_xyz": "In -0.16 0.64 -1.36; In 1.63 -1.21 -0.24; In -2.14 -1.14 0.03; Zn -0.68 0.51 2.33; O -2.30 0.94 -0.81; O -1.29 -1.04 -2.14; O 1.09 -0.38 2.45; O -0.78 -2.70 -0.26; O -0.11 2.76 -0.93; O -1.17 2.24 1.66; Zn 0.51 2.92 1.00; O -2.36 -0.53 2.03; O 2.27 2.05 1.48; O 1.01 0.59 -3.21", "trapped_electrons'_Kohn–Sham_level_eV": {"r²SCAN": -1.01, "HSE06": -1.67, "DD-PBE0": -2.53, "HISS": -2.25, "HSE06, relaxed": -1.72}, "formation_energy_eV": {"r²SCAN": 3.43, "HSE06": 3.13, "DD-PBE0": 3.19, "HISS": 3.52, "HSE06, relaxed": 3.12}}], "level_(+2/0)_from_the_conduction_edge_eV": {"r²SCAN": -0.23, "HSE06": -0.52, "DD-PBE0": -0.92, "HISS": -0.88, "HSE06, relaxed": -0.55}, "that_level_with_the_lower_forms_one_hop_away_eV": {"r²SCAN": 0.02, "HSE06": -0.23, "DD-PBE0": -0.63, "HISS": -0.53, "HSE06, relaxed": -0.25}, "stable_charge_at_the_conduction_edge,_before_any_hop": {"r²SCAN": "0", "HSE06": "0", "DD-PBE0": "0", "HISS": "0", "HSE06, relaxed": "0"}, "those_methods_agree_on_it": true, "levels_with_every_charge_at_the_chosen_site_eV": {"(+2/+1)": {"r²SCAN": -0.09, "HSE06": -0.33, "DD-PBE0": -0.73, "HISS": -0.67, "HSE06, relaxed": -0.37}, "(+1/0)": {"r²SCAN": -0.37, "HSE06": -0.7, "DD-PBE0": -1.11, "HISS": -1.09, "HSE06, relaxed": -0.72}}, "correlation_energy_U_there,_the_second_electron's_level_less_the_first's_eV": {"r²SCAN": -0.28, "HSE06": -0.36, "DD-PBE0": -0.38, "HISS": -0.43, "HSE06, relaxed": -0.35}, "notes": ["At charge +1, in r²SCAN, the highest filled level lies over the conduction edge or within 0.6 eV of it, so in a larger cell the band may take its electrons.", "In r²SCAN, the other charge is the stable one after that hop."], "note_on_the_runs": "A run of rough relaxations has up to four, with the time of all and the steps of the longest.", "run_times": ["rough r²SCAN relaxations of a search, in our DFT code, 30 runs (167 to 168 atoms): 45 to 689 s each on 8 vCPUs (AMD EPYC, Intel Xeon).", "relaxations with a learned potential, and not DFT, 2 runs (167 atoms): 4 to 6 s each on one shared H100.", "r²SCAN relaxation and single point, in our DFT code, 3 runs (167 atoms): 195 to 394 s each on 8 vCPUs (AMD EPYC).", "single points in HSE06, DD-PBE0, HISS, with the search for lower states, in our DFT code, 4 runs (167 to 168 atoms): 47 to 94 s each on one H200.", "HSE06 relaxation and single point, in our DFT code, 4 runs (167 to 168 atoms): 22 to 46 s each on one H200.", "rough r²SCAN relaxations of a search, in our DFT code (167 atoms): 151 s on 4 vCPUs (AMD EPYC).", "the molecule O₂ in each method, in our DFT code (2 atoms): 231 s on 8 vCPUs (AMD EPYC).", "r²SCAN force constants by finite differences, in our DFT code (168 atoms): 275 s on 8 vCPUs (AMD EPYC).", "r²SCAN relaxation and single point, in our DFT code (168 atoms): 18 s on one H100.", "single points in r²SCAN, HSE06, DD-PBE0, HISS, with the search for lower states, in our DFT code (168 atoms): 133 s on one H100.", "single points in HSE06, with the search for lower states, in our DFT code (168 atoms): 36 s on one H200."]}